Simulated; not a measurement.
{"film": "MoSi2", "face": "tetragonal MoSi₂(110)", "precursor": "MoCl5", "co_reactants": ["SiH4", "H2"], "about": "A calculated cycle of thermal atomic layer deposition (ALD), in growth on one face of the film itself, so it says nothing of nucleation on another material. Its values are calculated, and use a measurement only where they say so. The precursor and the process may never have been tried, and volatility wasn't calculated. * marks an adsorbed species, (g) a gas and (s) a solid. Formulas show which atoms are joined, and no multiple bonds.", "caveat": "In rev-vdW-DF2's tests of this slab with Cl, CO and an adatom, a finer k-mesh than the energies' moved an energy of adsorption by up to 0.005 eV (0.2%), a wider cell (where the site was the same) by 0.007 eV (0.3%), and more held layers by 0.04 eV (2.1%), where the percentages are of those energies' mean size. The film is taken to be this form of the crystal, though it may grow in another, or be amorphous.", "series": ["Thermal ALD on tetragonal MoSi₂(110) with SiH4 and then H2, in which the metal's precursor changes", "Thermal ALD on tetragonal MoSi₂(110) from MoCl5, in which the co-reactant changes", "Thermal ALD from MoCl5 and SiH4 and then H2, in which the film or its face changes"], "conditions": "MoCl5 at 10 Pa for 2 s, then SiH4 at 100 Pa for 10 s, then H2 at 100 Pa for 10 s, each followed by 5 s in vacuum.", "method": {"slab": "The slab was cut from the crystal at rev-vdW-DF2's lattice (a = 3.215, c = 7.867 Å), and is 6.8 Å thick, with its lowest 50% of atoms held and Mo and Si outermost. In rev-vdW-DF2 its surface energy is 8% above that of the lowest face that was tried, (112), at chemical potentials midway between those of the film's equilibria with its two neighbouring solids.", "dft": "Plane-wave PAW DFT in our DFT code. Each adsorbed fragment and each step was calculated alone on a slab about 11 to 14 Å wide. Learned potentials proposed poses and paths, and rev-vdW-DF2 gave the structures and the adsorbates' harmonic vibrations. r²SCAN+rVV10, optB88-vdW and RPBE are single points on those. optB88-vdW is close kin to rev-vdW-DF2, so their agreement shows little. RPBE has no dispersion, and can leave a molecule unbound on those structures, which acts as a false barrier to its landing, so its kinetics means little for bulky precursors.", "network": "The steps were listed by rule: the loss of each ligand, the scissions of small fragments, chosen transfers of H and of ligands, and the ways to volatile products. A step outside that list may be faster. A metal complex or silane that any of our cycles doses is taken only in the pose in which it lands, even where a step makes it on the face. Some have a form that is lower by 0.2 to about 2 eV, so such a step can be far too slow.", "rates": "Harmonic transition-state theory, on the adsorbates' own modes less a saddle's lowest, with those under 50 cm⁻¹ raised to that, and ideal gases with their full entropy. There's no tunnelling, and equivalent paths count once. Diffusion and a molecule's landing in its adsorbed state are assumed to have no barrier. An atom joins or leaves a solid, with no barrier, as a bare adatom. On a flat face a lone one usually lies well above the solid, so the last ligand may leave more easily at a real step or island. A metal atom can also do so with one of the face's O, as at a kink, and in a further run with one halogen. Either can give etching, which may or may not be real. Where DFT's layers of a compound film's own elements, or of Al or Zn, gather into islands, atoms also pass straight between those and the solids, which can speed etching as well as growth, though a step's values are a lone adatom's. Other atoms first have to leave theirs.", "simulation": "Our own mean-field rate equations, with 15 sites a nm² and nothing fitted to measurements, ran from the clean face for up to 100 cycles. Residues can go on building up for thousands, so even a growth that isn't marked as still changing may later fall, or stop. By-products never return, one with a metal, Si or B but no C or H leaves no faster than its vapour pressure in that functional allows (where it isn't also a reactant, and the calculated solids and 100 Pa of O2 can make it up; RPBE's is often many powers of ten above the others', and can give false etching), and the face keeps its structure. In a cycle, residues stay on top and block the face, and a solid that their chemical potentials favour is only noted. The precursor was also run by itself, on the steps that all its cycles on this face share, and once more with its metal's carbides, nitrides, oxides and phosphides free to grow and one atomic layer of the film within reach. Any carbon of its own can also become graphite, with no barrier, in a third such run, and in no other. In those three its own O, and its N except on a nitride, are crowded as its other fragments are. No other solid has a surface of its own, so the model can miss the growth of an oxide that ends a real window. The cycles ended sooner only where they repeated exactly, or were very slow to integrate. Any others are marked as still changing if their deposit varied by over 5% plus 0.005 atoms a nm² in the last 30, unless they swing. A swing's mean can depend on the time steps. The metal and each calculated compound of the film's two elements can grow, with no barrier to nucleation or to mixing, though a bare metal atom reaches a compound only through its pure solid, and one atomic layer of the earlier film can react in each cycle, or in the whole of a reactant's run by itself. Many windows rest on that depth. Si or B that nothing takes up stays adsorbed, so its dose limits itself by assumption. Bare foreign adatoms that are under 1e-20 a site name no solid, unless the face also holds islands of them, or bare carbon chains.", "crowding": "A fragment's binding weakens as in DFT's layers of it, or of one with the same two or more atoms other than H, and steeply beyond the densest, which a small cell can make too sharp for a large ligand. Any other, and NH3, is raised by the layer's spreading pressure times its van der Waals footprint, and if it's volatile by at most its binding. Any attraction in DFT's layers is left out, unless single atoms gather into islands. A gas with a calculated vapour pressure counts as volatile above 1e-4 Pa, a sharp switch that can itself start or stop the growth. Only this cycle's own layers lend their curves, so another cycle on this face may crowd the same fragment differently. A molecule that may lie on top of the layer takes almost no room, so one that evaporates slowly can pile up past a layer. A metal complex's saddle is raised as its reactants are, and any other by the mean of its two sides. There are no hydrogen bonds between unlike species, so NH3 and H2O are hindered too much. In 5678 of our rev-vdW-DF2 calculations of a fragment or a saddle in a layer of another, made after this rule was chosen, the mean rise was 0.52 eV, and 0.80 eV by this rule, whose mean error was 0.50 eV (77% of the rises' mean size). 40% of those layers were of O, CO, Cl or F, and 75% on pure metals. A full layer can jam, since a step's products need their whole size in it, which can give a false lack of growth. Growth can be very sensitive to those sizes: making one residue 7% smaller cut one cycle's a hundredfold, and giving fragments that differ only in H their own sizes, in place of one, moved some onsets by over 200 K, in several functionals alike. The model also assumes that H crowds only H, that bare metal atoms crowd only each other, that a co-reactant's own O, N, halogen, Si, B, Al or Zn species crowd only each other (but for O beside a halide or oxide precursor), and that all the rest crowd each other. In DFT's layers those groups do crowd each other. The assumption stands in for a real layer's defects and for reactions on top of it, so the groups' amounts can add up to more than a real face holds. One further run has a single group."}, "checks_against_measurements": ["This model missed our pass mark against published processes (70% of each outcome right, and temperatures within 50 K, better than guessing their median and 75% in order). So did an earlier version, whose cases guided its changes. It ran at its own doses, on flat faces, and is fitted to no case, but wasn't built blind to any. Growth counted, self-limited or not, at any temperature that the paper tried, unless one foreign solid stayed favoured. The figures are rev-vdW-DF2's. Its new cases are too few for a pass. Of 6 processes that grew the metal, it grew it in 3, but all of those are just old cases with one more dose. In 6 that grew an oxide or a nitride, it grew no metal, but nothing else either. For 7 precursors, its temperatures of decomposition were a mean 219 K from the published ones (42% of the absolute temperature; +162 K with its sign), or 120 K (23%; +40 K) if their carbon can become graphite, against 85 K for guessing their median. Many of the published ones are only upper bounds, and one is disputed. On the old cases, which are no test of the changes, it grew the metal in 19 of the 24 that did (RPBE in 4, and rev-vdW-DF2 in 2 if every adsorbate crowds every other), and wrongly in 3 of the 11 that didn't. It was off by 78 K (16%; +58 K) in 18 lowest reported temperatures of growth, against 47 K for guessing, and by 267 K (50%; +255 K) in 8 of decomposition, or 126 K (24%; +37 K) with graphite, against 86 K. Temperatures outside 50 to 650 °C count as those ends, and without graphite 9 of the 15 precursors didn't decompose below 650 °C. Most of the processes that grew the metal burn the ligands of Ru, Rh or Ir, and none confirms the model's growth from a chloride, or of a silicide or an aluminide.", "The model also missed our pass mark on published processes for Co, Cu, Ni, Pt, W and four nitrides, with no silicide or aluminide among them. They were listed beforehand, but the model was then changed after runs on closely related cycles, and a few weren't calculated. In rev-vdW-DF2 it grew the metal in 13 of 15 that did (7 if every adsorbate crowds every other, and 4 in RPBE), though two of those were only a Cu precursor's own decomposition. The count stayed at 13 until more of nitrogen's steps were added, which made it 14, but that came after these results had been seen, so the gain is no test. It grew the metal in just 2 of 12 more that had been set aside as poorer tests. It grew a conducting nitride in 2 of 10 that did, and only from 450 °C. Of 28 that gave an oxide, another nitride or nothing, it wrongly grew the conductor in 11 (4 with that crowding), and nothing in 14. With O₂ or O₃ as the only co-reactant, all 12 processes of Co, Cu, Ni and W really gave oxides, but it gave the metal in 7. It was off by a mean 122 K (23% of the absolute temperature; +89 K with its sign) in 11 lowest reported temperatures of growth, most of all on the nitrides, against 79 K for guessing their median. In 11 temperatures of decomposition, many only bounds and none on Cu or Ni, it was off by 264 K (51%; +264 K), or 135 K (26%; +84 K) with graphite, against 66 K. Those figures count as 650 °C the 2 that didn't grow below that, and the 7 that didn't decompose (1 with graphite).", "Against the tabulated enthalpies of 26 whole reactions of 12 precursors (halides, carbonyls and RuO₄), for each molecule of precursor, the mean absolute error was 1.57 eV (47% of the mean size) in rev-vdW-DF2, 1.59 (47%) in r²SCAN+rVV10, 1.94 (57%) in optB88-vdW and 1.76 (52%) in RPBE. Every one was too far uphill in every method, so the methods' spread doesn't show this error. VASP repeated three of them in all but RPBE, and was a further 0.05 to 0.36 eV uphill (2% to 13% of the error). In rev-vdW-DF2, 93 differences between them of over 0.3 eV (5.1 on average) were 15% off, and 95% had the right sign. So rev-vdW-DF2 missed our pass mark (0.5 eV and 15%). For 3 that burn two precursors' ligands, the mean absolute error was 5.53 eV (8.9% of the mean size) in rev-vdW-DF2, 4.46 (7.1%) in r²SCAN+rVV10, 5.67 (9.1%) in optB88-vdW and 4.88 (7.8%) in RPBE. So rev-vdW-DF2 missed our pass mark (the same).", "Against 15 barriers of small molecules on Ru, Rh, Ir and NiAl, derived from measurements (three are those of functionals that match molecular beams, one of them RPBE), the mean absolute error was 0.41 eV (46% of the mean size) in rev-vdW-DF2, 0.50 (55%) in r²SCAN+rVV10, 0.35 (39%) in optB88-vdW and 0.16 (18%) in RPBE. On average rev-vdW-DF2 put the 7 from the gas 0.56 eV (77%) too low, the 5 splittings on the surface 0.29 eV (31%) too low and the 3 recombinations 0.28 eV (22%) too high. In rev-vdW-DF2, 29 differences between them of over 0.2 eV (0.87 on average) were 58% off, and 86% had the right sign. So rev-vdW-DF2 missed our pass mark (0.2 eV and 25%, with differences under 50% off and 85% right in sign). RPBE met it. Trends between faces are barely tested. No measured case had a halogen, a precursor or a large ligand, or was on Mo or a silicide.", "Against 9 binding energies of H, O and small molecules on Ru, Rh and Ir, derived from measurements, the mean absolute error was 0.33 eV (29% of the mean size) in rev-vdW-DF2, 0.49 (43%) in r²SCAN+rVV10, 0.33 (29%) in optB88-vdW and 0.29 (25%) in RPBE. In rev-vdW-DF2, all of them were too strong. RPBE's error is mostly that of NH₃ and two alkanes, which it binds too weakly or not at all. In rev-vdW-DF2, 7 differences between them of over 0.2 eV (0.61 on average) were 25% off, and 100% had the right sign. So rev-vdW-DF2 missed our pass mark (0.2 eV and 25%, with differences under 50% off and 85% right in sign). Trends between faces are barely tested. No measured case had a halogen, a precursor or a large ligand, or was on Mo or a compound."], "this_network": {"fragments": 26, "steps": {"with a saddle": 31, "with no saddle on their lowest proposed path": 2, "with an estimated top": 2, "dropped, since a fragment of theirs falls apart by itself": 1}, "layers": 7}, "how_steps_are_given": "Each functional's list is the reaction energy and the barrier (electronic, in eV), and log10 of the rate constant per second at 200, 300 and 400 °C. All are for the bare face, and count from reactants that lie apart, so crowding changes them. A rate is the constant times each reactant's coverage, and a landing's is for one site at its dose's pressure. The bonds and the prefactor are rev-vdW-DF2's, and the prefactor goes with the electronic barrier at 300 °C. The lists of fastest steps rank only scissions, chosen transfers and desorption, and not additions or most other reverse steps, which may be faster.", "cycle": {"simulation": "rev-vdW-DF2's at 325 °C", "outcome": "self-limited growth; a dose converts or removes nearly all of the main solid within reach, so the amounts may depend on that assumed depth", "its last cycle's balance for each Mo atom, to two figures, without traces but with side reactions, which an endless supply of gas can make huge": "4000 MoCl5(g) + 37 SiH4(g) → MoSi2(s) + 4000 MoCl4(g) + 22 SiCl4(g) + 0.31 SiHCl3(g) + 6.8 SiCl2(g) + 5.7 SiH3Cl(g) + 2000 Cl2(g) + 64 H2(g) + 0.18 HCl(g)", "doubt": "For its gases to leave at 325 °C, the model's crowding has to weaken their binding: MoCl4's by at least 2.7 eV and Cl2's by at least 2.7 eV. On a real face they may stay, or react in another way.", "route": "One closed route along that cycle's net flows, for one unit of MoSi2. Others run beside it, so its net reaction needn't be the balance. On balance this route takes up no H2.", "net": {"reaction": "MoCl5(g) + 13/4 SiH4(g) → MoSi2(s) + 5/4 SiCl4(g) + 13/2 H2(g)", "electronic energy, and free energy at 200, 300 and 400 °C with each gas at 1 bar, in eV": {"rev-vdW-DF2": [-5.09, -6.74, -7.05, -7.36], "r²SCAN+rVV10": [-5.22, -6.87, -7.18, -7.5], "optB88-vdW": [-4.42, -6.08, -6.38, -6.7], "RPBE": [-4.35, -6.0, -6.3, -6.62]}, "agreement": "The functionals agree on the sign at 300 °C, where they differ by up to 0.88 eV, or 13% of its mean size.", "by_other_methods": {"about": "Enthalpy at 298 K, partly from measurement. The gases and the solid's free atoms are in each method, in Gaussians, with rev-vdW-DF2's vibrations. The atoms condense by their elements' measured enthalpies of sublimation (CRC Handbook, 2000), and a compound forms from its elements in rev-vdW-DF2. It has no spin–orbit coupling, whose lowering of a heavy atom would put deposition further downhill. No rate or simulation uses it. Against the tabulated enthalpies of 12 reductions of gaseous halides and oxides by H₂, the mean absolute error was 0.46 eV (20% of the mean size) in ωB97M-V, 0.55 (23%) in ωB97M(2) and 0.35 (15%) in CCSD(T). So ωB97M-V missed our pass mark (0.5 eV and 15%). On the 26 reactions by which the slabs' methods were checked, the mean absolute error was 0.72 eV (21% of the mean size) in ωB97M-V, 0.85 (25%) in ωB97M(2) and 0.32 (9.4%) in CCSD(T). On the 3 that burn ligands, the mean absolute error was 1.68 eV (2.7% of the mean size) in ωB97M-V, 1.68 (2.7%) in ωB97M(2) and 0.32 (2.1%) in CCSD(T) (on the 1 that gave a value). No scored case had Rh or Ir.", "enthalpy_at_25_°C_eV": {"CCSD(T)": -6.93, "ωB97M-V": -6.85, "ωB97M(2)": -6.37}}}, "doses": [{"dose": "MoCl5", "sum": "MoCl5(g) → MoCl5*", "steps": [{"step": "MoCl5(g) → MoCl5*", "rev-vdW-DF2": [-5.8, 0.0, 3.7, 3.6, 3.6], "r²SCAN+rVV10": [-6.05, 0.0, 3.7, 3.6, 3.6], "optB88-vdW": [-5.74, 0.0, 3.7, 3.6, 3.6], "RPBE": [-3.82, 0.0, 3.7, 3.6, 3.6]}]}, {"dose": "SiH4", "sum": "MoCl5* + 13/4 SiH4(g) → MoSi2(s) + 5/4 SiCl4(g) + 13/2 H2(g)", "steps": [{"step": "MoCl5* → MoCl4* + Cl*", "rev-vdW-DF2": [-0.53, 0.42, 8.6, 9.3, 9.9], "r²SCAN+rVV10": [-0.57, 0.41, 8.6, 9.4, 10.0], "optB88-vdW": [-0.55, 0.39, 8.8, 9.6, 10.1], "RPBE": [-0.53, 0.3, 9.8, 10.4, 10.8], "bonds_at_the_saddle": "Mo–Cl 3.73 Å", "log10_prefactor": 13.0}, {"step": "MoCl4* → MoCl3* + Cl*", "rev-vdW-DF2": [0.39, 0.67, 6.2, 7.4, 8.3], "r²SCAN+rVV10": [0.32, 0.59, 7.0, 8.1, 8.9], "optB88-vdW": [0.33, 0.63, 6.6, 7.8, 8.6], "RPBE": [0.2, 0.57, 7.2, 8.3, 9.0], "bonds_at_the_saddle": "Mo–Cl 3.41 Å", "log10_prefactor": 13.3}, {"step": "MoCl3* → MoCl2* + Cl*", "note": "Its lowest proposed path only rose, with no saddle, so the barrier is a lower bound for that path.", "rev-vdW-DF2": [-0.01, 0.07, 11.7, 11.8, 11.9], "r²SCAN+rVV10": [0.03, 0.05, 11.8, 11.9, 12.0], "optB88-vdW": [-0.03, 0.06, 11.8, 11.9, 11.9], "RPBE": [-0.09, 0.07, 11.7, 11.8, 11.9], "log10_prefactor": 12.4}, {"step": "MoCl2* → MoCl* + Cl*", "rev-vdW-DF2": [0.58, 0.82, 4.2, 5.7, 6.8], "r²SCAN+rVV10": [0.88, 1.15, 0.7, 2.8, 4.3], "optB88-vdW": [0.52, 0.79, 4.5, 5.9, 7.0], "RPBE": [0.34, 0.67, 5.8, 7.0, 7.9], "bonds_at_the_saddle": "Mo–Cl 3.29 Å", "log10_prefactor": 12.9}, {"step": "SiH4(g) → SiH4*", "times": "13/4", "rev-vdW-DF2": [-1.29, 0.0, 5.2, 5.1, 5.1], "r²SCAN+rVV10": [-1.41, 0.0, 5.2, 5.1, 5.1], "optB88-vdW": [-1.13, 0.0, 5.2, 5.1, 5.1], "RPBE": [-0.62, 0.0, 5.2, 5.1, 5.1]}, {"step": "MoCl* → Mo* + Cl*", "rev-vdW-DF2": [0.68, 0.84, 3.5, 5.0, 6.1], "r²SCAN+rVV10": [0.81, 0.96, 2.2, 4.0, 5.2], "optB88-vdW": [0.68, 0.85, 3.4, 4.9, 6.0], "RPBE": [0.89, 1.07, 1.0, 3.0, 4.4], "bonds_at_the_saddle": "Mo–Cl 3.49 Å", "log10_prefactor": 12.4}, {"step": "SiH4* → SiH3* + H*", "times": "13/4", "rev-vdW-DF2": [0.03, 0.03, 12.8, 12.9, 12.9], "r²SCAN+rVV10": [0.13, 0.13, 11.9, 12.3, 12.5], "optB88-vdW": [-0.03, 0.02, 12.8, 12.9, 12.9], "RPBE": [0.02, 0.03, 12.7, 12.8, 12.8], "bonds_at_the_saddle": "Si–H 2.40 Å", "log10_prefactor": 13.1}, {"step": "SiH3* → SiH2* + H*", "times": "2", "rev-vdW-DF2": [-0.27, 0.22, 11.5, 11.8, 12.1], "r²SCAN+rVV10": [-0.34, 0.22, 11.4, 11.8, 12.0], "optB88-vdW": [-0.21, 0.26, 11.0, 11.4, 11.7], "RPBE": [-0.18, 0.23, 11.3, 11.7, 12.0], "bonds_at_the_saddle": "Si–H 2.51 Å", "log10_prefactor": 13.7}, {"step": "SiH2* → SiH* + H*", "times": "2", "note": "Its top isn't a converged saddle, but is held where a learned potential's was.", "rev-vdW-DF2": [0.09, 0.1, 12.3, 12.4, 12.5], "r²SCAN+rVV10": [0.13, 0.13, 12.1, 12.3, 12.4], "optB88-vdW": [0.07, 0.11, 12.2, 12.3, 12.5], "RPBE": [0.11, 0.11, 12.2, 12.4, 12.5], "log10_prefactor": 13.3}, {"step": "SiH3* + Cl* → SiH3Cl*", "times": "5/4", "rev-vdW-DF2": [0.11, 0.23, 10.1, 10.5, 10.8], "r²SCAN+rVV10": [0.1, 0.23, 10.0, 10.5, 10.8], "optB88-vdW": [0.15, 0.26, 9.7, 10.2, 10.6], "RPBE": [0.18, 0.31, 9.1, 9.8, 10.2], "bonds_at_the_saddle": "Si–Cl 2.78 Å", "log10_prefactor": 12.5}, {"step": "SiH3Cl* → SiH2Cl* + H*, with no saddle by assumption", "times": "5/4", "note": "Many starts of SiH3Cl* fell apart as they relaxed on the learned potential PET-MAD, so the simulation lets it split and rejoin with no saddle, beside any path that has one. DFT didn't test that.", "reaction_energy_eV": {"rev-vdW-DF2": 0.14, "r²SCAN+rVV10": 0.14, "optB88-vdW": 0.14, "RPBE": 0.02}}, {"step": "SiH2Cl* + Cl* → SiH2Cl2*", "times": "5/4", "rev-vdW-DF2": [0.12, 0.28, 9.6, 10.1, 10.5], "r²SCAN+rVV10": [0.11, 0.29, 9.4, 10.0, 10.4], "optB88-vdW": [0.15, 0.3, 9.3, 9.9, 10.3], "RPBE": [0.21, 0.39, 8.4, 9.1, 9.6], "bonds_at_the_saddle": "Si–Cl 3.00 Å", "log10_prefactor": 12.5}, {"step": "SiH2Cl2* → SiHCl2* + H*, with no saddle by assumption", "times": "5/4", "note": "Many starts of SiH2Cl2* fell apart as they relaxed on the learned potential PET-MAD, so the simulation lets it split and rejoin with no saddle, beside any path that has one. DFT didn't test that.", "reaction_energy_eV": {"rev-vdW-DF2": 0.04, "r²SCAN+rVV10": 0.18, "optB88-vdW": 0.03, "RPBE": 0.24}}, {"step": "SiHCl2* + Cl* → SiHCl3*", "times": "5/4", "rev-vdW-DF2": [0.27, 0.46, 8.0, 8.8, 9.3], "r²SCAN+rVV10": [0.12, 0.33, 9.3, 9.9, 10.3], "optB88-vdW": [0.31, 0.49, 7.6, 8.5, 9.1], "RPBE": [0.05, 0.24, 10.2, 10.7, 11.0], "bonds_at_the_saddle": "Cl–Si 3.35 Å", "log10_prefactor": 12.8}, {"step": "SiHCl3* → SiCl3* + H*", "times": "5/4", "rev-vdW-DF2": [0.02, 0.16, 10.7, 11.0, 11.1], "r²SCAN+rVV10": [0.17, 0.23, 10.0, 10.4, 10.6], "optB88-vdW": [0.01, 0.16, 10.7, 10.9, 11.1], "RPBE": [0.16, 0.21, 10.2, 10.5, 10.8], "bonds_at_the_saddle": "Si–H 2.70 Å", "log10_prefactor": 12.3}, {"step": "SiCl3* + Cl* → SiCl4*", "times": "5/4", "rev-vdW-DF2": [0.46, 0.75, 4.3, 5.7, 6.7], "r²SCAN+rVV10": [0.47, 0.72, 4.6, 5.9, 6.9], "optB88-vdW": [0.45, 0.73, 4.5, 5.9, 6.9], "RPBE": [0.51, 0.75, 4.3, 5.7, 6.7], "bonds_at_the_saddle": "Si–Cl 4.05 Å", "log10_prefactor": 12.3}, {"step": "SiCl4* → SiCl4(g)", "times": "5/4", "rev-vdW-DF2": [1.82, 1.82, -3.1, 0.2, 2.4], "r²SCAN+rVV10": [1.62, 1.62, -0.9, 1.9, 3.9], "optB88-vdW": [1.85, 1.85, -3.3, -0.1, 2.2], "RPBE": [0.37, 0.37, 12.5, 13.0, 13.1], "log10_prefactor": 16.2}, {"step": "SiH* → Si* + H*", "times": "2", "rev-vdW-DF2": [-0.04, 0.19, 11.4, 11.7, 11.9], "r²SCAN+rVV10": [0.05, 0.3, 10.2, 10.7, 11.0], "optB88-vdW": [-0.04, 0.2, 11.3, 11.6, 11.8], "RPBE": [0.06, 0.26, 10.6, 11.1, 11.3], "bonds_at_the_saddle": "Si–H 2.08 Å", "log10_prefactor": 13.3}, {"step": "2 H* → H2*", "times": "13/2", "rev-vdW-DF2": [-0.14, 0.15, 11.0, 11.3, 11.5], "r²SCAN+rVV10": [-0.21, 0.1, 11.5, 11.7, 11.8], "optB88-vdW": [-0.1, 0.22, 10.3, 10.7, 11.0], "RPBE": [-0.2, 0.11, 11.4, 11.6, 11.8], "bonds_at_the_saddle": "H–H 1.38 Å", "log10_prefactor": 12.6}, {"step": "H2* → H2(g)", "times": "13/2", "rev-vdW-DF2": [0.61, 0.61, 8.6, 9.6, 10.3], "r²SCAN+rVV10": [0.69, 0.69, 7.7, 8.9, 9.7], "optB88-vdW": [0.55, 0.55, 9.3, 10.1, 10.7], "RPBE": [0.38, 0.38, 11.1, 11.6, 12.0], "log10_prefactor": 15.0}, {"step": "Mo* → Mo(s)", "reaction_energy_eV": {"rev-vdW-DF2": -1.89, "r²SCAN+rVV10": -2.04, "optB88-vdW": -1.8, "RPBE": -1.8}}, {"step": "3 Mo(s) + Si* → Mo3Si(s)", "times": "1/3", "reaction_energy_eV": {"rev-vdW-DF2": -0.9, "r²SCAN+rVV10": -1.05, "optB88-vdW": -0.75, "RPBE": -0.99}}, {"step": "5/4 Mo3Si(s) + Si* → 3/4 Mo5Si3(s)", "times": "4/15", "reaction_energy_eV": {"rev-vdW-DF2": -0.4, "r²SCAN+rVV10": -0.45, "optB88-vdW": -0.32, "RPBE": -0.5}}, {"step": "1/7 Mo5Si3(s) + Si* → 5/7 MoSi2(s)", "times": "7/5", "reaction_energy_eV": {"rev-vdW-DF2": -0.23, "r²SCAN+rVV10": -0.28, "optB88-vdW": -0.11, "RPBE": -0.3}}]}]}, "competing_reactions": {"fastest_steps_of_each_reactant_and_ligand": {"MoCl5*": [{"step": "MoCl5* → MoCl4* + Cl*", "values": "as above"}, {"step": "MoCl5* + SiH3* → MoCl4* + SiH3Cl*", "rev-vdW-DF2": [-0.42, 0.59, 6.4, 7.5, 8.3], "r²SCAN+rVV10": [-0.47, 0.57, 6.6, 7.6, 8.4], "optB88-vdW": [-0.4, 0.59, 6.3, 7.4, 8.2], "RPBE": [-0.35, 0.66, 5.6, 6.8, 7.7], "bonds_at_the_saddle": "Mo–Cl 3.17 Å, Cl–Si 2.87 Å", "log10_prefactor": 12.7}, {"step": "MoCl5* + Si* → MoCl4* + SiCl*", "rev-vdW-DF2": [-0.11, 0.74, 5.0, 6.4, 7.4], "r²SCAN+rVV10": [-0.22, 0.79, 4.6, 6.0, 7.1], "optB88-vdW": [-0.09, 0.71, 5.4, 6.7, 7.7], "RPBE": [-0.34, 0.63, 6.3, 7.4, 8.3], "bonds_at_the_saddle": "Mo–Cl 3.80 Å, Cl–Si 2.39 Å", "log10_prefactor": 13.0}, {"step": "MoCl5* → MoCl5(g)", "rev-vdW-DF2": [5.8, 5.8, -42.3, -31.7, -24.3], "r²SCAN+rVV10": [6.05, 6.05, -44.9, -33.9, -26.1], "optB88-vdW": [5.74, 5.74, -41.6, -31.2, -23.8], "RPBE": [3.82, 3.82, -21.1, -14.3, -9.4], "log10_prefactor": 19.3}], "SiH4*": [{"step": "SiH4* → SiH3* + H*", "values": "as above"}, {"step": "SiH4* → SiH4(g)", "rev-vdW-DF2": [1.29, 1.29, 1.9, 4.3, 5.9], "r²SCAN+rVV10": [1.41, 1.41, 0.6, 3.2, 5.0], "optB88-vdW": [1.13, 1.13, 3.5, 5.6, 7.1], "RPBE": [0.62, 0.62, 9.0, 10.2, 10.9], "log10_prefactor": 15.6}, {"step": "SiH4* + Cl* → SiH3* + HCl*", "rev-vdW-DF2": [1.2, 1.2, 0.2, 2.4, 3.9], "r²SCAN+rVV10": [1.29, 1.29, -0.7, 1.7, 3.4], "optB88-vdW": [1.21, 1.21, 0.0, 2.2, 3.7], "RPBE": [1.12, 1.12, 0.5, 2.6, 4.1], "bonds_at_the_saddle": "Si–H 2.38 Å, H–Cl 1.34 Å", "log10_prefactor": 12.9}], "H2*": [{"step": "H2* → 2 H*", "rev-vdW-DF2": [0.14, 0.29, 10.7, 11.1, 11.4], "r²SCAN+rVV10": [0.21, 0.31, 10.4, 10.9, 11.2], "optB88-vdW": [0.1, 0.32, 10.4, 10.8, 11.2], "RPBE": [0.2, 0.31, 10.5, 10.9, 11.2], "bonds_at_the_saddle": "H–H 1.38 Å", "log10_prefactor": 13.6}, {"step": "H2* → H2(g)", "values": "as above"}, {"step": "H2* + Cl* → HCl* + H*", "rev-vdW-DF2": [1.31, 1.33, -1.4, 1.0, 2.6], "r²SCAN+rVV10": [1.38, 1.41, -2.3, 0.2, 2.0], "optB88-vdW": [1.33, 1.35, -1.6, 0.8, 2.5], "RPBE": [1.3, 1.33, -1.4, 1.0, 2.6], "bonds_at_the_saddle": "H–H 1.67 Å, H–Cl 1.36 Å", "log10_prefactor": 12.7}]}, "the_precursor_alone": {"about": "One dose and purge of the precursor on the clean face at 400 °C, in rev-vdW-DF2's simulation.", "gases_given_off_less_taken_up_per_nm2": {"MoCl5(g)": -14000, "MoCl4(g)": 14000, "Cl2(g)": 7000, "SiCl4(g)": 10, "Cl(g)": 0.048}, "left_on_each_nm2": {"Cl*": 6.9, "MoCl5*": 0.57}, "doubt": "For its gases to leave at 400 °C, the model's crowding has to weaken their binding: MoCl4's by at least 2.4 eV and Cl2's by at least 2.4 eV. On a real face they may stay, or react in another way.", "one_of_its_routes": "MoCl5(g) → MoCl4(g) + 1/2 Cl2(g)", "steps": [{"step": "MoCl5(g) → MoCl5*", "values": "as above"}, {"step": "MoCl5* → MoCl4* + Cl*", "values": "as above"}, {"step": "MoCl4* → MoCl4(g)", "rev-vdW-DF2": [5.08, 5.08, -34.6, -25.4, -18.9], "r²SCAN+rVV10": [5.08, 5.08, -34.7, -25.4, -19.0], "optB88-vdW": [4.99, 4.99, -33.7, -24.6, -18.3], "RPBE": [3.08, 3.08, -13.3, -7.8, -4.0], "log10_prefactor": 19.3}, {"step": "2 Cl* → Cl2(g)", "times": "1/2", "note": "No minimum was found for Cl2*, whose pieces stand for it.", "rev-vdW-DF2": [4.62, 4.62, -33.6, -25.2, -19.3], "r²SCAN+rVV10": [4.88, 4.88, -36.3, -27.4, -21.2], "optB88-vdW": [4.72, 4.72, -34.6, -26.0, -20.0], "RPBE": [3.93, 3.93, -26.2, -19.0, -14.0], "log10_prefactor": 15.5}]}, "by_thermodynamics": {"about": "Each reactant's most favourable overall reaction by itself or with the film, whatever its rate, among the calculated solids and this network's gases, by rev-vdW-DF2's free energy at 300 °C.", "MoCl5": {"reaction": "1.321 MoSi2(s) + MoCl5(g) → 0.4643 Mo5Si3(s) + 5/4 SiCl4(g)", "electronic energy, and free energy at 200, 300 and 400 °C with each gas at 1 bar, in eV": {"rev-vdW-DF2": [-2.58, -2.65, -2.66, -2.68], "r²SCAN+rVV10": [-2.73, -2.8, -2.82, -2.83], "optB88-vdW": [-2.62, -2.69, -2.71, -2.72], "RPBE": [-2.53, -2.6, -2.62, -2.63]}, "agreement": "The functionals agree on the sign at 300 °C, where they differ by up to 0.20 eV, or 7% of its mean size."}, "SiH4": {"reaction": "SiH4(g) → Si(s) + 2 H2(g)", "electronic energy, and free energy at 200, 300 and 400 °C with each gas at 1 bar, in eV": {"rev-vdW-DF2": [-0.24, -0.74, -0.84, -0.94], "r²SCAN+rVV10": [-0.18, -0.69, -0.78, -0.88], "optB88-vdW": [-0.2, -0.7, -0.8, -0.9], "RPBE": [0.0, -0.51, -0.6, -0.7]}, "agreement": "The functionals agree on the sign at 300 °C, where they differ by up to 0.24 eV, or 32% of its mean size."}, "H2": "none"}, "decomposition_in_the_gas": {"method": "Single points in Gaussian bases in our DFT code, on PBE0-D3(BJ) structures, for the single steps that a search with the learned potential OrbMol-v2 found likeliest. Saddles have transition-state theory's rates, and bonds that break without one a ceiling, from rejoining at every collision. The rates are for 10 Pa of the vapour in 100 Pa of N2, and are forward ones alone, so less is lost where the products rejoin. Surfaces, chains and routes of several steps aren't counted, and can be far faster. Against 5 measured rates of silanes' and aluminium alkyls' eliminations at high pressure, the rates were off by a mean factor of 18.1 in ωB97M-V, 19.8 in PBE0-D3(BJ) and 86.0 in r²SCAN-D4. As free-energy barriers, in ωB97M-V, 8 differences between them of over 0.2 eV (0.68 on average) were 29% off, and 100% had the right sign. So ωB97M-V missed our pass mark (tenfold, with differences under 50% off and 85% right in sign). No transition metal's rate was checked, nor the slowing at low pressure. These rates aren't in the simulation.", "MoCl5": {"fastest_at_400_°C": "MoCl5 → MoCl4 + Cl", "log10 of a ceiling on the calculated channels' forward rate per second at 200, 300 and 400 °C": {"ωB97M-V": [-2.2, 0.4, 2.0], "PBE0-D3(BJ)": [-3.7, -0.8, 1.1], "r²SCAN-D4": [-5.9, -2.4, -0.1], "ωB97M(2)": [-4.0, -1.0, 0.9], "CCSD(T)": [-3.0, -0.3, 1.5]}}, "SiH4": {"fastest_at_400_°C": "SiH4 → SiH2 + H2", "doubts": ["This molecule is one of the check's. At 837 °C and high pressure, ωB97M-V's rate for single molecules is 7.4 times too slow."], "log10 of the calculated channels' forward rate per second at 200, 300 and 400 °C": {"ωB97M-V": [-13.9, -9.4, -6.3], "PBE0-D3(BJ)": [-14.8, -10.2, -6.9], "r²SCAN-D4": [-15.2, -10.5, -7.2], "ωB97M(2)": [-14.9, -10.2, -7.0], "CCSD(T)": [-14.4, -9.8, -6.7]}}, "H2": {"fastest_at_400_°C": "H2 → 2 H", "log10 of a ceiling on the calculated channels' forward rate per second at 200, 300 and 400 °C": {"ωB97M-V": [-39.8, -31.6, -25.8], "PBE0-D3(BJ)": [-38.0, -30.1, -24.5], "r²SCAN-D4": [-39.4, -31.3, -25.6], "ωB97M(2)": [-39.8, -31.6, -25.8], "CCSD(T)": [-40.2, -31.9, -26.1]}}}}, "simulated_growth": {"about": "Simulated every 25 °C. Growth is the metal's atoms a nm² in the last cycle, and counts from 0.15. It's unlimited, as in chemical vapour deposition, if it's over 30 or if a dose of the precursor by itself still deposits over a quarter as much after 200 to 1,900 s of it, on the shared steps, which lack any traps or routes that this cycle's add. That deposit may then still be changing, by tenfold or more. What one reactant deposits otherwise is named at about that share, and etching is a net loss of the metal. Such rates assume an endless supply of gas. Self-limited growth needn't be saturated, since the cycle may clear the residues that stop a reactant by itself. A window is where growth is self-limited, the metal's share of the deposit is within 9 at.% of the film's, the precursor doesn't go on depositing with its residues, and no foreign solid is named. One is named only if it's favoured at the end of every dose (in unlimited growth, of the precursor's), among the elements and the incomplete set of compounds, nearly all binary, that were calculated. The face also has to hold over one atom a nm² of each of its foreign elements, even if only in whole ligands, so a solid may be favoured within a window too. Of several, the one that gains most for each of its atoms is named, though another may be more stable. Where the cycles swing, and no solid passes that test in all of them, one that passes it in over half of them is named. All four functionals put every checked deposition from a halide, a carbonyl or RuO4 too far uphill, by about half of its enthalpy's mean size, so a lack of growth, or etching, may be false even where they agree.", "doubt": "MoCl4 leaves as fast as its vapour pressure in the model allows at 50 to 75 °C in optB88-vdW. That rate is an upper bound, and the pressure can be several powers of ten off, so any etching, onset or end of growth there is unsure. Up to 400 °C the film is etched as MoCl4 in only some functionals (375 to 400 °C in RPBE), so that may be their error. In rev-vdW-DF2 at 100 to 400 °C a dose converts or removes nearly all of the main solid in the one layer within reach, so with a deeper reach it might go on.", "rev-vdW-DF2": {"outcomes": {"50 to 75 °C": "no growth of MoSi2", "100 to 125 °C": "no growth of MoSi2; a dose converts or removes nearly all of the main solid within reach, so the amounts may depend on that assumed depth", "150 °C": "self-limited growth; a dose converts or removes nearly all of the main solid within reach, so the amounts may depend on that assumed depth", "175 to 250 °C": "no growth of MoSi2; a dose converts or removes nearly all of the main solid within reach, so the amounts may depend on that assumed depth", "275 to 625 °C": "self-limited growth; a dose converts or removes nearly all of the main solid within reach, so the amounts may depend on that assumed depth", "650 °C": "etching; a dose converts or removes nearly all of the main solid within reach, so the amounts may depend on that assumed depth"}, "°C": [100, 150, 200, 250, 300, 350, 400], "Mo in a cycle": [0, 0.17, 0, 0.08, 1.0, 0.99, 3.6], "Si in a cycle": [0, 0.35, 0.009, 0.16, 2.0, 2.0, 7.3], "Mo from the precursor alone": [0, 0, 0, 0, 0, 0, -0.018], "at_125_°C_where_the_cycles_give_no_growth": {"left_on_each_nm2": {"Si*": 14, "MoCl4*": 3.0}, "most_limiting_step": "MoCl4* → MoCl4(g), in the dose and purge of MoCl5. Its barrier on the bare face is 5.08 eV. Made ten times faster both ways, it raises the growth a few cycles later from 0.0032 to 0.037, the most of 27 tried that pile up no residue. Over the last 20 of 200 more cycles the mean growth is 0.037 with that haste, and 0.0032 without."}}, "r²SCAN+rVV10": {"outcomes": {"50 °C": "no growth of MoSi2", "75 to 450 °C": "no growth of MoSi2; a dose converts or removes nearly all of the main solid within reach, so the amounts may depend on that assumed depth", "475 to 650 °C": "self-limited growth; a dose converts or removes nearly all of the main solid within reach, so the amounts may depend on that assumed depth"}, "°C": [100, 150, 200, 250, 300, 350, 400], "Mo in a cycle": [0, 0, 0, 0, 0, 0, 0.0075], "Si in a cycle": [0, 0, 0, 0, 0, 0, 0.015], "Mo from the precursor alone": [0, 0, 0, 0, 0, 0, 0], "at_400_°C_where_the_cycles_give_no_growth": {"left_on_each_nm2": {"Si*": 15}, "most_limiting_step": "2 Cl* → Cl2(g), in the dose and purge of MoCl5. Its barrier on the bare face is 4.88 eV. Made ten times faster both ways, it raises the growth a few cycles later from 0.0075 to 0.067, the most of 29 tried that pile up no residue. Over the last 20 of 200 more cycles the mean growth is 0.067 with that haste, and 0.0075 without."}}, "optB88-vdW": {"outcomes": {"50 to 75 °C": "no growth of MoSi2", "100 to 225 °C": "no growth of MoSi2; a dose converts or removes nearly all of the main solid within reach, so the amounts may depend on that assumed depth", "250 to 575 °C": "self-limited growth; a dose converts or removes nearly all of the main solid within reach, so the amounts may depend on that assumed depth", "600 to 650 °C": "etching; a dose converts or removes nearly all of the main solid within reach, so the amounts may depend on that assumed depth"}, "°C": [100, 150, 200, 250, 300, 350, 400], "Mo in a cycle": [0, 0, 0.027, 0.58, 0.54, 1.1, 5.8], "Si in a cycle": [0, 0, 0.054, 1.2, 1.1, 2.1, 12], "Mo from the precursor alone": [0, 0, 0, 0, 0, 0, -0.27], "at_225_°C_where_the_cycles_give_no_growth": {"left_on_each_nm2": {"Si*": 14, "MoCl4*": 0.97, "Cl*": 0.77}, "most_limiting_step": "SiH3* + Cl* → SiH3Cl*, in the dose and purge of SiH4. Its barrier on the bare face is 0.26 eV. Made ten times faster both ways, it raises the growth a few cycles later from 0.15 to 1.1, the most of 27 tried that pile up no residue. Over the last 20 of 200 more cycles the mean growth is 1.1 with that haste, and 0.15 without."}}, "RPBE": {"outcomes": {"50 to 350 °C": "no growth of MoSi2; a dose converts or removes nearly all of the main solid within reach, so the amounts may depend on that assumed depth", "375 to 650 °C": "etching; a dose converts or removes nearly all of the main solid within reach, so the amounts may depend on that assumed depth"}, "°C": [100, 150, 200, 250, 300, 350, 400], "Mo in a cycle": [0, 0, 0, 0, -0.0084, -0.11, -0.27], "Si in a cycle": [0, 0, 0, 0, -0.017, -0.23, -0.54], "Mo from the precursor alone": [0, 0, 0, 0, -0.011, "etches all within reach", "etches all within reach"], "at_350_°C_where_the_cycles_give_no_growth": {"left_on_each_nm2": {"Si*": 14}}}, "rev-vdW-DF2, if every adsorbate crowds every other": {"50 to 150 °C": "no growth of MoSi2, with solid MoCl2 favoured", "175 °C": "no growth of MoSi2; a dose converts or removes nearly all of the main solid within reach, so the amounts may depend on that assumed depth", "200 to 575 °C": "self-limited growth; a dose converts or removes nearly all of the main solid within reach, so the amounts may depend on that assumed depth", "600 to 650 °C": "etching; a dose converts or removes nearly all of the main solid within reach, so the amounts may depend on that assumed depth"}, "rev-vdW-DF2, if a metal atom can join or leave the film with one halogen, as at a kink": {"50 to 75 °C": "no growth of MoSi2", "100 to 125 °C": "no growth of MoSi2; a dose converts or removes nearly all of the main solid within reach, so the amounts may depend on that assumed depth", "150 to 300 °C": "self-limited growth; a dose converts or removes nearly all of the main solid within reach, so the amounts may depend on that assumed depth", "325 to 650 °C": "etching; a dose converts or removes nearly all of the main solid within reach, so the amounts may depend on that assumed depth"}}, "one_simulated_cycle": {"about": "Cycle 3 of rev-vdW-DF2's simulation at 325 °C, on each nm². Only the largest amounts are given.", "doses": [{"dose": "MoCl5", "gases_given_off_less_taken_up": {"MoCl5(g)": -3700, "MoCl4(g)": 3700, "Cl2(g)": 1800, "SiCl4(g)": 20, "SiCl2(g)": 5.0}, "left_after_its_purge": {"Cl*": 6.2, "MoCl5*": 0.91}, "change_in_solids": {"Mo(s)": 5.0, "MoSi2(s)": -5.0}}, {"dose": "SiH4", "gases_given_off_less_taken_up": {"H2(g)": 59, "SiH4(g)": -34, "SiH3Cl(g)": 5.2, "SiCl2(g)": 1.2, "SiCl4(g)": 0.36, "SiHCl3(g)": 0.29, "SiH2Cl2(g)": 0.024}, "left_after_its_purge": {"Si*": 15, "Cl*": 0.68}, "change_in_solids": {"MoSi2(s)": 5.9, "Mo(s)": -5.0}}, {"dose": "H2", "gases_given_off_less_taken_up": {"HCl(g)": 0.15, "H2(g)": -0.079}, "left_after_its_purge": {"Si*": 15, "Cl*": 0.53}, "change_in_solids": {}}]}, "simulated_window_up_to_400_°C": {"rev-vdW-DF2": "150 and 275 to 400 °C", "r²SCAN+rVV10": "none", "optB88-vdW": "250 to 400 °C", "RPBE": "none", "agreement": "The functionals disagree on whether there is one.", "rev-vdW-DF2, if every adsorbate crowds every other": "200 to 400 °C", "rev-vdW-DF2, if a metal atom can join or leave the film with one halogen, as at a kink": "150 to 300 °C", "caveat": "Within rev-vdW-DF2's window, a long dose of the precursor by itself favours solid MoCl2. It might go on decomposing on that solid, which the model can't show, so a real window may end far lower.", "solids_within_a_cycle": "At 325 °C rev-vdW-DF2 favours solid MoCl2 after MoCl5, by 0.48 eV an atom. The model keeps such atoms on top, for another dose to remove, so a real film may be less pure, or that solid."}}